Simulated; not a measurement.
{"formula": "LaRh4Bi", "space_group": "F-43m", "property": "plasma frequency and Fermi velocity", "method": {"name": "r²SCAN", "program": "The DFT code and BoltzTraP2 26.3.1", "known_error": "In our tests on 28 metals, its plasma frequencies missed the measured ones by 13% in the median and were mostly too high, most of all in the magnets Fe and FeSn, at 1.7 and 2.6 times the measured."}, "notes": ["BoltzTraP2 interpolated the bands from 165 irreducible k-points. The sums over the Fermi surface are at 300 K, without spin–orbit coupling. The plasma frequency is Drude's, unscreened. All electrons are taken to have one mean free path λ, which isn't calculated. Correlations that make electrons heavier are left out."], "structure": {"cell": {"a": 7.607}, "sites": [["La", "4a", 0, 0, 0], ["Rh", "16e", 0.6237, 0.6237, 0.6237], ["Bi", "4c", 0.25, 0.25, 0.25]], "relaxed_in": "r²SCAN", "starting_structure": "a calculated one from the Alexandria database"}, "values": {"plasma_frequency_eV": 3.6, "rms_fermi_velocity_1e5_m_per_s": 4.34, "resistivity_times_mean_free_path_1e-16_ohm_m2": 17.3}, "ground_state": {"method": "r²SCAN", "program": "dft", "energy_above_hull_meV_per_atom": 101, "magnetic_order": "none"}, "notes_on_the_results": {"notes": ["On their own k-mesh, these sums have 0.48 states per eV and atom at the Fermi level.", "The remaining notes are on the crystal's structure and ground state.", "Spin–orbit coupling takes the ground state's density of states at the Fermi level from 0.48 to 0.61 per eV per atom."]}, "run_times": {"this_property": ["r²SCAN single point with band energies, 5 runs (6 atoms, 432 k-points): from 12 s (bands at 35 k-points) to 41 s (bands at 320 k-points) on 4 vCPUs (AMD EPYC), summing to 2.1 min.", "BoltzTraP2, band interpolation and Boltzmann transport, 3 runs (6 atoms, 5 bands): from 4 s (35 irreducible k-points) to 5 s (165 irreducible k-points) on 4 vCPUs (AMD EPYC), summing to 14 s.", "Together these used 9.3 vCPU-minutes."]}}